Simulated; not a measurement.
{"formula": "Mg4Au5Zn", "space_group": "P4/mmm", "property": "Mössbauer parameters", "of": {"nucleus": "197Au"}, "method": {"name": "r²SCAN", "program": "dft", "known_error": "Those of linear gold(I) were 11 to 38% too small, and those of square-planar gold(III) up to 1.9 mm/s off, most of all where the measured one is near zero."}, "notes": ["Spin–orbit coupling is left out, which can move the gradients at and beside Au. In our tests it moved some heavy elements' by next to nothing, and Bi's in Bi₂Se₃ by over half.", "The line was fitted to shifts from −1.47 to +2.45 mm/s, so one outside that range may be further off."], "caution": "Some of these results are doubtful; see the notes after them.", "structure": {"cell": {"a": 3.261, "c": 16.076}, "sites": [["Mg", "2g", 0, 0, 0.1021], ["Mg", "2g", 0, 0, 0.3062], ["Au", "1c", 0.5, 0.5, 0], ["Au", "2h", 0.5, 0.5, 0.2041], ["Au", "2h", 0.5, 0.5, 0.4071], ["Zn", "1b", 0, 0, 0.5]], "relaxed_in": "r²SCAN", "starting_structure": "a calculated one from the Alexandria database"}, "values": {"sites": {"Au1": {"isomer_shift_mm_per_s": null, "quadrupole_splitting_mm_per_s": 0.06}, "Au2": {"isomer_shift_mm_per_s": null, "quadrupole_splitting_mm_per_s": -0.02}, "Au3": {"isomer_shift_mm_per_s": null, "quadrupole_splitting_mm_per_s": -0.42, "Vzz_1e21_V_per_m2": -3.99, "asymmetry": 0, "Vzz_axis": "along c (towards a neighbouring Au)"}}}, "ground_state": {"method": "r²SCAN", "program": "dft", "energy_above_hull_meV_per_atom": 2, "magnetic_order": "none"}, "notes_on_the_results": {"notes": ["The parameters are for atoms at rest. Velocities are for the γ ray of 77.3 keV. The splitting has the sign of eQVzz, for the ground level's tabulated quadrupole moment Q of +547 mb (Stone, IAEA, INDC(NDS)-0833, 2021). A site's number counts its element's sites in the structure's order.", "At Au1 the isomer shift comes out as +4.26 mm/s.", "At Au1, a coarser mesh of k-points changes the quadrupole splitting by 0.03 mm/s.", "So its gradient, in 10²¹ V/m², isn't given as a value: Vzz = +0.57 along c and η = 0.", "At Au2 the isomer shift comes out as +4.29 mm/s.", "At Au2, a coarser mesh of k-points changes the quadrupole splitting by 0.01 mm/s.", "So its gradient, in 10²¹ V/m², isn't given as a value: Vzz = −0.155 along c and η = 0.", "At Au3 the isomer shift comes out as +3.33 mm/s.", "By Löwdin's projections in the DFT code, Au1's d orbitals hold 9.83 electrons, and dxy + dx²−y² − (dxz + dyz)/2 − dz² is 0.00, with z along the axis of Vzz; Au2's d orbitals hold 9.83 electrons, and dxy + dx²−y² − (dxz + dyz)/2 − dz² is 0.00, with z along the axis of Vzz; Au3's d orbitals hold 9.81 electrons, and dxy + dx²−y² − (dxz + dyz)/2 − dz² is 0.00, with z along the axis of Vzz. These counts move charge from anions to cations, so they compare only between sites with like neighbours, and to about 0.03 electron. A positive imbalance makes Vzz more positive, but uneven p orbitals, which aren't counted, often outweigh it.", "The isomer shift is against a source in Pt, from the density at the nucleus by a straight line that is fitted to the measured shifts of 12 sites. It misses those by nearly a fifth of their range, so the shift isn't given as a value."]}, "run_times": {"this_property": ["r²SCAN single point with electric field gradients (10 atoms, 2,352 k-points): 1.9 min on 4 vCPUs (Intel Xeon).", "r²SCAN single point with electric field gradients on a coarser k-mesh as a check (10 atoms, 1,176 k-points): 31 s on 4 vCPUs (Intel Xeon).", "r²SCAN single point (10 atoms, 484 k-points): 23 s on 4 vCPUs (AMD EPYC).", "Together these used 11 vCPU-minutes."]}}